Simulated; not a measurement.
{"formula": "Si", "space_group": "Fd-3m", "property": "point defect", "of": {"defect": "interstitial Cr"}, "method": {"name": "HSE06 supercell at one k-point, with the atoms relaxed from where r²SCAN left them after a search in PBEsol, and corrected for its size, with r²SCAN's changes of energy in a larger supercell of 128 atoms", "program": "VASP 6.6.1, with our DFT code for the band gap and the permittivities, and pydefect 0.10.1 for the correction", "known_error": "Twelve levels of V to Ni in five semiconductors, none an oxide or halide, lay 0.2 eV too near the valence band on average and up to 0.75; those tests had no larger supercell and no relaxation in the hybrid. This method failed a later check on impurities of many sorts, though it would have passed without the cases in Ge. It missed 11 of 52 measured levels, and we allowed at most a fifth. With each missed one put at a band edge, it was off by 17% of the gap on average, and a guess of mid-gap by 24%. That leaves out 54 more, which it hadn't settled or hadn't been run for. Of the 33 in hosts other than Ge it missed 2, and was off by 9%, against that guess's 24%."}, "notes": ["Where Cr has a partly filled d or f shell, its levels are less sure, since its starting structures and spins are r²SCAN's, and a hybrid too can misplace such a shell.", "Only the nearest neighbours are listed, so longer bonds may be left out."], "caution": "Some of these results are doubtful; see the notes after them.", "values": {"host_band_gap_eV": 1.15, "stable_charges": [1, 0], "further_charges_may_be_stable": true, "transition_levels": [{"charges": "+1/0", "above_valence_band_eV": null, "below_conduction_band_eV": null}]}, "structure": {"origin_choice": 2, "cell": {"a": 5.444}, "sites": [["Si", "8a", 0.125, 0.125, 0.125]], "relaxed_in": "r²SCAN", "starting_structure": "a measured one from the Crystallography Open Database"}, "ground_state": {"method": "r²SCAN", "program": "our DFT code", "energy_above_hull_meV_per_atom": 0, "magnetic_order": "none"}, "notes_on_the_results": {"notes": ["Charges from +4 to −2 were calculated, in a supercell of 54 atoms whose images lie 11.5 Å apart. There, at one mean-value k-point, away from Γ, VASP relaxed 25 defect structures with PBEsol, and then, with r²SCAN, the best at each charge that the defect held. A relaxation stops, often at its first step in the second functional, once it is predicted to gain under 4 meV more in the first or 8 meV in the second, and that gain is counted. One that runs out of steps may have up to 50 meV left. The size correction (after Kumagai and Oba) uses a static permittivity of 11.7.", "VASP then relaxed the perfect cell and seven of the defect's structures in HSE06, on the same lattice. The perfect cell's atoms hardly moved. The valence-band top is the perfect cell's highest level, moved by r²SCAN's step from its k-point to the true top, and the gap of 1.1 eV is HSE06's by our DFT code.", "With r²SCAN, VASP also relaxed the states that are stable or nearly so in a larger supercell, of 128 atoms whose images lie 15.4 Å apart, and corrected them likewise. That changed their energies by −0.02 eV at +1, −0.02 eV at 0 and −0.10 eV at −1. HSE06 wasn't run in that cell, and its energies at those charges are given the same changes.", "As the Fermi level rises through the gap, the defect's charge goes from +1 to 0. (+1/0) isn't settled: at a charge of 0, a further electron may well be held like the one before it, but this method can't show by how much. It isn't known whether the defect can turn negative.", "Counting from the valence-band top, the study from r²SCAN's energies, in the same gap, has (+1/0) at 1.01 eV.", "At a charge of +1, with five unpaired electrons and 94% of the atoms' spin on one Cr, it has 10 Si at 2.46 to 2.76 Å.", "In HSE06 some of the charge is in a band at a charge of +3, so that state is left out.", "The defect's own relaxation in HSE06 gained 0.01 eV at +4, 0.01 eV at +2, 0.01 eV at +1, 0.03 eV at 0, 0.03 eV at −1 and 0.03 eV at −2.", "These further numbers aren't settled. By HSE06's own states, at +4, +3, +2, +1, 0, −1 and −2, (+1/0) lies 0.04 eV inside the conduction band. The energy of so spread an electron depends on the cell. At its one k-point, the perfect crystal's lowest empty level lies 0.52 eV above the conduction-band bottom, and the electron gains up to 0.12 eV by exchange with itself.", "The remaining notes are on the crystal's structure and ground state.", "At its size, the gap in r²SCAN is typically 20 to 40% too narrow, by our tests, and can be under half the real one."]}, "run_times": {"this_property": ["Our DFT code, r²SCAN single point (2 atoms, 6×6×6 k-mesh): 5 s on 4 vCPUs (Intel Xeon).", "Our DFT code, HSE06 single point with band energies (2 atoms, 7×7×7 k-mesh, bands at 3 k-points): 4 s on 16 vCPUs (Intel Xeon).", "Our DFT code, r²SCAN single point with band energies (2 atoms, 432 k-points, bands at 4 k-points): 5 s on 4 vCPUs (Intel Xeon).", "Our DFT code, r²SCAN DFPT Γ-point phonons, permittivity and Born charges with their ground state (2 atoms, 7×7×7 k-mesh, 12×12×12 k-mesh for the density and further k-points of its own for the field's response): 14 s on 4 vCPUs (Intel Xeon).", "pydefect, finite-size charge corrections, 36 runs: 2 to 3 s each on 4 vCPUs, summing to 78 s.", "Its runs, timed or not, include those on the perfect crystal, and the semilocal search for the defect's structures."]}}